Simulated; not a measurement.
{"property": "formation energy and charge levels of a defect in a 2D semiconductor or insulator", "host": "monolayer InSe (GaSe type)", "formula": "InSe", "defect": "a vacancy on a site of Se beside a vacancy on a site of Se in the same plane of atoms", "symbol": "v_Se–v_Se", "series": ["Atoms on a site of Se, beside a vacancy on a site of Se in the same plane of atoms, in monolayer InSe, with what is put in changing", "Monolayers with a vacancy on the site of an anion beside a vacancy on the site of an anion in the same plane of atoms, with the host changing"], "method": "Plane-wave PAW DFT in our DFT code, on a free-standing monolayer that repeats only in its plane, with no symmetry and no vibrations. r²SCAN+rVV10 made 80 rough relaxations in a cell of 36 sites at one k-point, from different sites, remade bonds, random moves and net spins, and from the lowest neutral shapes among 120 relaxations in the learned potential PET-MAD and in another. r²SCAN+rVV10 relaxed the lowest few at each charge in the main cell of 144 sites at Γ, and HSE06, which has no dispersion here, relaxed the lowest few of those, and each charge's shape at the next. r²SCAN+rVV10 also tried HSE06's lowest. rev-vdW-DF2 relaxed only r²SCAN+rVV10's lowest, or failing that HSE06's. Each of these three functionals has its own lattice, which is held. Forces were brought under 0.025 eV/Å. The charges from −2 to +2 were tried. The screened hybrid is a single point on HSE06's structure. It is r²SCAN with a share of exact exchange that follows the sheet's calculated screening, from 14% at short range to 100% at long range. Spin–orbit coupling is only in the values that name it, which are single points with any moment along the normal. Each listed charge's lowest state in the main cell was tested by our DFT code's search for lower electronic states. A charged cell is corrected to a lone defect by our own form of the dielectric-slab correction (after Komsa and others, Phys. Rev. X 4, 031044), with r²SCAN+rVV10's static polarisabilities and the far atoms' potentials.", "lab_check_and_known_error": "This kind missed its lab check for levels, sites and ionisation energies, and passed it for the type of doping. The levels were measured by tunnelling in Mo and W dichalcogenides on substrates, while these sheets are free, and are themselves uncertain by 0.1 to 0.35 eV. With spin–orbit shifts added, HSE06's one-electron levels missed 21 measured depths by 0.30 eV on average (14% of the gap, against a mark of 10%), mostly by being shallower, and ordered 87% of clearly different pairs rightly. Its charge transition levels missed 12 by 0.29 eV (15%), the screened hybrid's by 0.27 (14%), and both ordered only 55% rightly. HSE06 had the measured type of doping in 24 of 26 cases, and the site, shape or spin in 10 of 14, some of them measured on thicker crystals, and two hosts' ionisation energies missed by 3% on average. Before doubtful measurements were set aside those were 25 of 29, 10 of 15 and, for three hosts, 6%. No formation energy was checked against a measurement. In r²SCAN+rVV10, and mostly in Mo and W dichalcogenides, a cell about twice as large moved formation energies and levels by 0.02 eV on average (under 1% of the mean energy or gap), though a shallow carrier's can move by 0.2. In that functional VASP repeated 49 formation energies to 0.02 eV on average (0.7% of their mean size), and 99 levels to under 0.01 eV (0.3% of the gap). In 59 cases from across this kind, a search with three times the starts found an HSE06 state that was over 0.1 eV lower (4% of a typical gap) at 10 of 195 charges, by up to 0.85 eV, though at none in a Mo or W dichalcogenide.", "definitions": "A defect counts as named while its guests stay near their sites and no other atom leaves its own by most of a bond. Other defects of the same atoms, such as swaps, weren't searched in full. Charge transition levels are thermodynamic, between the lowest shapes and spins found at each charge, and include the weakly screened energy of charging a sheet in vacuum. Of the band gaps, only the screened hybrid's and G₀W₀'s have that energy too, so a level just beyond another method's edge (a negative depth) can be inside a free sheet's gap. The screened hybrid's depths can be a few tenths of an eV too large, as its gap is mostly wider than G₀W₀'s and lacks spin–orbit coupling. A substrate or a dielectric would narrow the gap, and make donors and acceptors shallower. A carrier spreads over the cell if its mean weight on the outer half of the atoms is over 60% of that on all. A charge that is only such a carrier isn't counted, and a method that doesn't hold a charge has no value for its levels. A defect that is positive at mid-gap acts as a donor, and one that is negative as an acceptor, while a neutral one may still be a deep trap. There two charges are given where a level lies within 0.1 eV, and a neutral defect's spread carrier counts as given up. The screening length is 2π times the in-plane polarisability. One-electron levels are Kohn–Sham eigenvalues above that method's valence band, aligned by the far atoms with no charge correction. They're among the ten bands on either side of the last filled one, less those that spread over the cell. Without spin or spin–orbit coupling each holds two electrons. HSE06's solid reservoirs have r²SCAN+rVV10's cells, which are scaled to its own minimum unless they hold layers, chains or molecules. In a limit that is rich in one of the host's elements, the monolayer sets the other's, and no further compound is considered. A method in which the monolayer is unstable against its elements has no such limits. Heights count from the bent sheet, and nearest atoms are in Å from the defect's middle, with z along the normal. Moments are Hirshfeld's. A small v is a vacancy.", "notes": ["v_Se–v_Se(-1) is counted, in r²SCAN+rVV10 and the runs that start from it, with another shape. There: A site of Se is empty, and around it In–In is 3.10, 3.18 and 3.72 Å, against 4.01 Å in the perfect sheet. A site of Se is empty, and around it In–In is 3.10, 3.18 and 3.72 Å, against 4.01 Å in the perfect sheet. The two sites are 4.01 Å apart, in one plane of atoms. Of the host's atoms, these have drawn together: In–In from 4.01 to 3.10 Å (×2) and In–In from 4.01 to 3.18 Å (×2). The sheet bends by 0.2 Å across the cell.", "v_Se–v_Se(-2) is counted, in r²SCAN+rVV10 and the runs that start from it, with another shape. There: A site of Se is empty, and around it In–In is 3.02, 3.08 and 3.76 Å, against 4.01 Å in the perfect sheet. A site of Se is empty, and around it In–In is 3.04, 3.08 and 3.72 Å, against 4.01 Å in the perfect sheet. The two sites are 4.01 Å apart, in one plane of atoms. Of the host's atoms, these have drawn together: In–In from 4.01 to 3.02 Å, In–In from 4.01 to 3.04 Å and In–In from 4.01 to 3.08 Å (×2)."], "host_values": {"lattice_constants_Å": {"HSE06": [4.039], "r²SCAN+rVV10": [4.007], "rev-vdW-DF2": [4.049]}, "bonds_in_HSE06_Å": {"In–Se": [2.65], "In–In": [2.8]}, "band_gap_eV": {"HSE06": 2.27, "screened hybrid": 3.18, "r²SCAN+rVV10": 2.07, "rev-vdW-DF2": 1.46, "r²SCAN+rVV10 with spin–orbit coupling": 2.05, "G₀W₀ from r²SCAN, on HSE06's structure": 3.02}, "valence_band_from_the_vacuum_eV": {"HSE06": -6.43, "screened hybrid": -6.95, "r²SCAN+rVV10": -6.27, "rev-vdW-DF2": -6.16, "r²SCAN+rVV10 with spin–orbit coupling": -6.24}, "static_screening_length_in_r²SCAN+rVV10_Å": 40.1, "carriers_trapped_by_the_perfect_sheet": {"about": "In the same cells and methods, the sheet with no defect was searched for a pair of holes or of electrons that traps itself, from joined atoms and broken bonds, and in HSE06 for a single carrier, from a few distortions. A positive depth means that they are lower trapped than in the band, and a negative one that the state is metastable. No barrier to trapping was calculated, and none of this was checked against a measurement.", "states": [{"carriers": "a hole", "structure_in_HSE06": "No bond is made or broken. The largest moment is 0.09 μB, on Se.", "transition": "(+1/0)", "above_the_valence_band_eV": {"HSE06": -0.24, "screened hybrid": 0.2}}, {"carriers": "two holes", "structure_in_HSE06": "One In lies 1.09 Å outwards from a site of In, with 3 Se at 2.52 Å. One In lies 1.09 Å outwards from a site of In, with 3 Se at 2.52 Å. Those two sites are 2.80 Å apart, one above the other.", "transition": "(+2/0)", "above_the_valence_band_eV": {"HSE06": -0.41, "screened hybrid": -0.05, "r²SCAN+rVV10": -0.74}}]}, "formation_energy_eV_per_formula_unit": {"HSE06": -1.29, "r²SCAN+rVV10": -1.2, "rev-vdW-DF2": -0.89}}, "formation_energy_when_neutral_eV": {"from solid Se (P3_121)": {"HSE06": 4.94, "r²SCAN+rVV10": 4.82, "rev-vdW-DF2": 4.01}, "In-rich": {"HSE06": 2.36, "r²SCAN+rVV10": 2.42, "rev-vdW-DF2": 2.23}, "Se-rich": {"HSE06": 4.94, "r²SCAN+rVV10": 4.82, "rev-vdW-DF2": 4.01}}, "energy_to_part_it_into_its_two_neutral_defects_eV": {"HSE06": 0.08, "r²SCAN+rVV10": 0.0, "rev-vdW-DF2": 0.02}, "charge_with_the_Fermi_level_at_mid_gap": {"HSE06": "0", "screened hybrid": "0", "r²SCAN+rVV10": "0", "rev-vdW-DF2": "0"}, "charges_stable_within_the_gap": {"HSE06": [2, 1, 0, -1], "screened hybrid": [2, 1, 0, -1, -2]}, "charge_transition_levels": [{"transition": "(+2/+1)", "from_the_vacuum_eV": {"HSE06": -6.24, "screened hybrid": -6.36, "r²SCAN+rVV10": -6.45, "rev-vdW-DF2": -6.43, "r²SCAN+rVV10 with spin–orbit coupling": -6.44}, "above_the_valence_band_eV": {"HSE06": 0.19, "screened hybrid": 0.58, "r²SCAN+rVV10": -0.18, "rev-vdW-DF2": -0.27, "r²SCAN+rVV10 with spin–orbit coupling": -0.2}, "below_the_conduction_band_eV": {"HSE06": 2.08, "screened hybrid": 2.6, "r²SCAN+rVV10": 2.25, "rev-vdW-DF2": 1.74, "r²SCAN+rVV10 with spin–orbit coupling": 2.25}}, {"transition": "(+1/0)", "from_the_vacuum_eV": {"HSE06": -5.92, "screened hybrid": -5.98, "r²SCAN+rVV10": -5.97, "rev-vdW-DF2": -5.99, "r²SCAN+rVV10 with spin–orbit coupling": -5.96}, "above_the_valence_band_eV": {"HSE06": 0.52, "screened hybrid": 0.97, "r²SCAN+rVV10": 0.3, "rev-vdW-DF2": 0.16, "r²SCAN+rVV10 with spin–orbit coupling": 0.28}, "below_the_conduction_band_eV": {"HSE06": 1.75, "screened hybrid": 2.21, "r²SCAN+rVV10": 1.77, "rev-vdW-DF2": 1.3, "r²SCAN+rVV10 with spin–orbit coupling": 1.77}}, {"transition": "(0/-1)", "caution": "Some of these results are doubtful; see the notes after them.", "from_the_vacuum_eV": {"HSE06": -4.69, "screened hybrid": -4.81, "r²SCAN+rVV10": -4.76, "rev-vdW-DF2": -4.83, "r²SCAN+rVV10 with spin–orbit coupling": -4.75}, "above_the_valence_band_eV": {"HSE06": 1.75, "screened hybrid": 2.13, "r²SCAN+rVV10": 1.51, "rev-vdW-DF2": 1.33, "r²SCAN+rVV10 with spin–orbit coupling": 1.49}, "below_the_conduction_band_eV": {"HSE06": 0.52, "screened hybrid": 1.04, "r²SCAN+rVV10": 0.56, "rev-vdW-DF2": 0.13, "r²SCAN+rVV10 with spin–orbit coupling": 0.56}, "notes_on_the_results": {"caution": ["At the charge -1, r²SCAN+rVV10 has another shape or spin than HSE06, and rev-vdW-DF2 starts from that."]}}, {"transition": "(-1/-2)", "from_the_vacuum_eV": {"HSE06": -3.88, "screened hybrid": -3.93, "r²SCAN+rVV10": -3.9, "rev-vdW-DF2": -4.1, "r²SCAN+rVV10 with spin–orbit coupling": -3.89}, "above_the_valence_band_eV": {"HSE06": 2.55, "screened hybrid": 3.02, "r²SCAN+rVV10": 2.37, "rev-vdW-DF2": 2.06, "r²SCAN+rVV10 with spin–orbit coupling": 2.35}, "below_the_conduction_band_eV": {"HSE06": -0.29, "screened hybrid": 0.16, "r²SCAN+rVV10": -0.3, "rev-vdW-DF2": -0.6, "r²SCAN+rVV10 with spin–orbit coupling": -0.3}, "notes_on_the_results": {"caution": ["At the charge -1, r²SCAN+rVV10 has another shape or spin than HSE06, and rev-vdW-DF2 starts from that. At the charge -2, r²SCAN+rVV10 has another shape or spin than HSE06, and rev-vdW-DF2 starts from that."]}}], "agreement_of_the_methods": "HSE06, r²SCAN+rVV10 and rev-vdW-DF2 agree on the sign of the formation energy from the elements, and span 0.93 eV, or 19% of the largest. HSE06, screened hybrid, r²SCAN+rVV10 and rev-vdW-DF2 agree on its charge at mid-gap. From the vacuum, the 4 functionals' (+2/+1) levels span 0.21 eV, or 9% of HSE06's gap. From the vacuum, the 4 functionals' (+1/0) levels span 0.07 eV, or 3% of HSE06's gap. From the vacuum, the 4 functionals' (0/-1) levels span 0.14 eV, or 6% of HSE06's gap. From the vacuum, the 4 functionals' (-1/-2) levels span 0.22 eV, or 10% of HSE06's gap.", "states": [{"charge": 2, "method": "HSE06", "net_spin_μB": 0, "structure": "A site of Se is empty, and around it In–In is 3.07, 3.27 and 3.93 Å, against 4.04 Å in the perfect sheet. A site of Se is empty, and around it In–In is 4.79, 4.84 and 5.49 Å, against 4.04 Å in the perfect sheet. The two sites are 4.04 Å apart, in one plane of atoms. Of the host's atoms, these have drawn together: In–In from 4.04 to 3.07 Å. The sheet bends by 0.2 Å across the cell.", "one_electron_levels_in_the_gap_eV": {"HSE06": ["0.12: filled, 55% on In, 45% on Se", "1.48: empty, 73% on In, 27% on Se", "1.81: empty, 74% on In, 26% on Se", "2.16: empty, 65% on In, 35% on Se"], "r²SCAN+rVV10 with spin–orbit coupling": ["0.06 (×2): filled", "1.11 (×2): empty", "1.40 (×2): empty", "1.83 (×2): empty"]}, "charge_correction_eV": 2.67, "nearest_atoms": ["In -0.33 -1.36 1.15", "In 2.86 -0.67 1.17", "In 1.00 -4.13 1.20", "In 1.37 3.17 1.05", "In -3.43 3.17 1.11", "Se -2.68 -1.69 2.46", "Se 4.85 -1.73 2.53", "Se 2.87 1.64 2.52", "Se -4.97 1.75 2.61", "Se 2.97 -5.19 2.53", "Se 0.99 5.21 2.59", "Se -0.94 -5.23 2.58", "Se -3.02 5.24 2.60"]}, {"charge": 1, "method": "HSE06", "net_spin_μB": 1, "structure": "A site of Se is empty, and around it In–In is 3.43, 4.36 and 4.89 Å, against 4.04 Å in the perfect sheet. A site of Se is empty, and around it In–In is 3.11, 3.25 and 3.85 Å, against 4.04 Å in the perfect sheet. The two sites are 4.04 Å apart, in one plane of atoms. Of the host's atoms, these have drawn together: In–In from 4.04 to 3.11 Å and In–In from 4.04 to 3.25 Å. The sheet bends by 0.2 Å across the cell.", "largest_moments_μB": ["In 0.24", "In 0.21", "In 0.09", "In 0.08"], "one_electron_levels_in_the_gap_eV": {"HSE06": ["0.16: up, filled, 57% on In, 43% on Se", "0.45: up, filled, 62% on In, 38% on Se", "1.63: up, empty, 73% on In, 27% on Se", "2.21: up, empty, 64% on In, 36% on Se", "0.19: down, filled, 57% on In, 43% on Se", "1.21: down, empty, 68% on In, 32% on Se", "1.67: down, empty, 72% on In, 28% on Se", "2.23: down, empty, 63% on In, 37% on Se"], "r²SCAN+rVV10 with spin–orbit coupling": ["0.09 (×2): filled", "0.31: filled", "0.79: empty", "1.29 (×2): empty", "1.89 (×2): empty"]}, "charge_correction_eV": 0.68, "nearest_atoms": ["In -1.30 0.31 1.07", "In 2.88 -0.90 1.19", "In 0.82 2.76 1.15", "In 1.20 -3.89 1.21", "In -3.02 2.89 1.18", "Se 2.75 1.48 2.43", "Se -2.81 -1.46 2.44", "Se -0.85 -5.01 2.51", "Se 0.92 5.03 2.52", "Se -3.00 5.14 2.51", "Se 4.97 -1.78 2.56", "Se -4.99 1.80 2.55", "Se 3.04 -5.20 2.57"], "next_states_found": [{"higher_by_eV": {"HSE06": 0.09}, "net_spin_μB": 1, "structure": "One In lies 1.08 Å sideways from a site of In, with 1 Se at 2.76 Å and 3 In at 2.84, 2.99 and 3.01 Å. A site of Se is empty, and around it In–In is 3.96 Å, against 4.04 Å in the perfect sheet. A site of Se is empty, and around it In–In is 4.77 Å, against 4.04 Å in the perfect sheet."}]}, {"charge": 0, "method": "HSE06", "net_spin_μB": 0, "structure": "A site of Se is empty, and around it In–In is 3.00, 4.13 and 4.60 Å, against 4.04 Å in the perfect sheet. A site of Se is empty, and around it In–In is 3.12, 3.25 and 3.78 Å, against 4.04 Å in the perfect sheet. The two sites are 4.04 Å apart, in one plane of atoms. Of the host's atoms, these have drawn together: In–In from 4.04 to 3.00 Å, In–In from 4.04 to 3.12 Å and In–In from 4.04 to 3.25 Å. The sheet bends by 0.2 Å across the cell.", "one_electron_levels_in_the_gap_eV": {"HSE06": ["0.07: filled, 66% on Se, 34% on In", "0.26: filled, 58% on In, 42% on Se", "0.58: filled, 60% on In, 40% on Se", "1.72: empty, 73% on In, 27% on Se"], "r²SCAN+rVV10 with spin–orbit coupling": ["0.07 (×2): filled", "0.18 (×2): filled", "0.49 (×2): filled", "1.37 (×2): empty", "1.90 (×2): empty"]}, "nearest_atoms": ["In -1.25 0.24 1.04", "In 2.67 -1.02 1.34", "In 1.20 -3.64 1.35", "In 0.82 2.74 1.15", "In -2.95 2.85 1.19", "Se 2.72 1.47 2.47", "Se -2.81 -1.46 2.43", "Se -0.84 -4.97 2.55", "Se 0.92 5.03 2.51", "Se -2.99 5.13 2.50", "Se 4.95 -1.78 2.56", "Se -4.97 1.80 2.54", "Se 3.04 -5.19 2.57"]}, {"charge": -1, "method": "HSE06", "net_spin_μB": 1, "structure": "A site of Se is empty, and around it In–In is 2.98, 4.20 and 4.70 Å, against 4.04 Å in the perfect sheet. A site of Se is empty, and around it In–In is 2.98, 3.00 and 3.91 Å, against 4.04 Å in the perfect sheet. The two sites are 4.04 Å apart, in one plane of atoms. Of the host's atoms, these have drawn together: In–In from 4.04 to 2.98 Å (×2) and In–In from 4.04 to 3.00 Å. The sheet bends by 0.2 Å across the cell.", "largest_moments_μB": ["In 0.25", "In 0.18", "In 0.10", "In 0.09", "Se 0.05"], "one_electron_levels_in_the_gap_eV": {"HSE06": ["0.12: up, filled, 66% on Se, 34% on In", "0.33: up, filled, 58% on In, 42% on Se", "0.66: up, filled, 60% on In, 40% on Se", "1.16: up, filled, 71% on In, 29% on Se", "0.13: down, filled, 66% on Se, 34% on In", "0.46: down, filled, 62% on In, 38% on Se", "0.68: down, filled, 60% on In, 40% on Se", "1.88: down, empty, 72% on In, 28% on Se"], "r²SCAN+rVV10 with spin–orbit coupling": ["0.13 (×2): filled", "0.37 (×2): filled", "0.43: filled", "0.54: filled", "1.08: filled", "1.46: empty"]}, "charge_correction_eV": 0.66, "nearest_atoms": ["In -1.24 0.39 1.17", "In 1.24 -3.60 1.42", "In 2.71 -1.01 1.41", "In 0.85 2.54 1.28", "In -3.05 2.76 1.16", "Se -2.81 -1.42 2.51", "Se -0.83 -4.95 2.59", "Se 2.88 1.45 2.58", "Se 0.92 4.96 2.51", "Se -3.02 5.07 2.49", "Se 5.02 -1.80 2.60", "Se 3.07 -5.20 2.62", "Se -5.10 1.81 2.56"], "next_states_found": [{"higher_by_eV": {"HSE06": 0.03}, "net_spin_μB": 1, "structure": "A site of Se is empty, and around it In–In is 3.13, 3.23 and 3.78 Å, against 4.04 Å in the perfect sheet. A site of Se is empty, and around it In–In is 3.14, 3.23 and 3.77 Å, against 4.04 Å in the perfect sheet. The two sites are 4.04 Å apart, in one plane of atoms. Of the host's atoms, these have drawn together: In–In from 4.04 to 3.13 Å, In–In from 4.04 to 3.14 Å and In–In from 4.04 to 3.23 Å (×2). The sheet bends by 0.2 Å across the cell."}]}, {"charge": -2, "method": "HSE06", "net_spin_μB": 0, "structure": "One In lies 1.10 Å sideways from a site of In, with 1 Se at 2.79 Å and 3 In at 2.84 (×2) and 2.86 Å. A site of Se is empty, and around it In–In is 2.97 Å, against 4.04 Å in the perfect sheet. A site of Se is empty, and around it In–In is 4.02 Å, against 4.04 Å in the perfect sheet. Of the host's atoms, these have drawn together: In–In from 4.04 to 2.97 Å. The sheet bends by 0.2 Å across the cell.", "Bader_charges_e": ["In +0.23"], "one_electron_levels_in_the_gap_eV": {"HSE06": ["0.08: filled, 64% on Se, 36% on In", "0.23: filled, 64% on Se, 36% on In", "0.57: filled, 62% on In, 38% on Se", "0.75: filled, 59% on In, 41% on Se", "1.35: filled, 71% on In, 29% on Se"], "r²SCAN+rVV10 with spin–orbit coupling": ["0.10 (×2): filled", "0.25 (×2): filled", "0.50 (×2): filled", "0.61 (×2): filled", "1.32 (×2): filled"]}, "charge_correction_eV": 2.66, "nearest_atoms": ["In -0.85 0.32 1.29", "In 1.69 -3.72 1.47", "In 3.17 -1.15 1.46", "Se -2.42 -1.58 2.59", "In 1.32 2.19 1.42", "In -2.68 2.51 1.17", "In -0.63 -0.54 -1.40", "Se -0.39 -5.10 2.63", "In -2.44 -3.96 1.41", "Se 1.34 4.76 2.53", "Se 3.47 1.28 2.68", "In -4.58 -0.66 1.36", "Se -2.62 4.88 2.49", "Se 3.51 -5.37 2.65", "Se 5.49 -1.98 2.63"], "next_states_found": [{"higher_by_eV": {"HSE06": 0.02}, "net_spin_μB": 0, "structure": "A site of Se is empty, and around it In–In is 3.05, 3.14 and 3.79 Å, against 4.04 Å in the perfect sheet. A site of Se is empty, and around it In–In is 3.06, 3.14 and 3.78 Å, against 4.04 Å in the perfect sheet. The two sites are 4.04 Å apart, in one plane of atoms. Of the host's atoms, these have drawn together: In–In from 4.04 to 3.05 Å, In–In from 4.04 to 3.06 Å and In–In from 4.04 to 3.14 Å (×2). The sheet bends by 0.1 Å across the cell."}]}], "lowest_neutral_shapes_of_the_search": [{"method": "r²SCAN+rVV10, roughly, in the small cell", "above_the_lowest_eV": 0.0, "net_spin_μB": 0, "structure": "A site of Se is empty, and around it In–In is 2.95, 4.41 and 4.86 Å, against 4.01 Å in the perfect sheet. A site of Se is empty, and around it In–In is 2.91, 3.72 and 4.19 Å, against 4.01 Å in the perfect sheet. The two sites are 4.01 Å apart, in one plane of atoms. Of the host's atoms, these have drawn together: In–In from 4.01 to 2.91 Å and In–In from 4.01 to 2.95 Å."}, {"method": "r²SCAN+rVV10, roughly, in the small cell", "above_the_lowest_eV": 0.14, "net_spin_μB": 0, "structure": "One In lies 0.13 Å outwards and 1.15 Å sideways from a site of In, with 1 Se at 2.82 Å and 3 In at 2.83 (×2) and 2.85 Å. A site of Se is empty, and around it In–In is 3.90 Å, against 4.01 Å in the perfect sheet. A site of Se is empty, and around it In–In is 4.87 Å, against 4.01 Å in the perfect sheet."}, {"method": "r²SCAN+rVV10, roughly, in the small cell", "above_the_lowest_eV": 0.3, "net_spin_μB": 2, "structure": "A site of Se is empty, and around it In–In is 3.36, 4.36 and 4.99 Å, against 4.01 Å in the perfect sheet. A site of Se is empty, and around it In–In is 2.91, 3.02 and 3.94 Å, against 4.01 Å in the perfect sheet. The two sites are 4.01 Å apart, in one plane of atoms. Of the host's atoms, these have drawn together: In–In from 4.01 to 2.91 Å and In–In from 4.01 to 3.02 Å."}], "run_times": ["r²SCAN+rVV10 single point in our DFT code (36 atoms): 12 s on 4 vCPUs (AMD EPYC).", "r²SCAN+rVV10 rough relaxations of the search, up to eight in turn, in our DFT code, 18 runs (34 atoms): 39 to 639 s each on 4 vCPUs (AMD EPYC, Intel Xeon).", "relaxations with a learned potential, and not DFT (34 atoms): 15 s on one shared H100.", "relaxations with the learned potential PET-MAD, and not DFT (34 atoms): 59 s on 16 vCPUs (Intel Xeon).", "r²SCAN+rVV10 single point in our DFT code, 7 runs (142 to 144 atoms): 79 to 265 s each on 16 vCPUs (AMD EPYC).", "r²SCAN+rVV10 relaxation in our DFT code, 11 runs (142 atoms): 216 to 472 s each on 16 vCPUs (AMD EPYC, Intel Xeon).", "HSE06 single point in our DFT code (144 atoms): 15 s on one H200.", "HSE06 relaxation in our DFT code, 13 runs (142 atoms): 14 to 32 s each on one H200.", "HSE06 relaxation in our DFT code, 5 runs (142 atoms): 288 to 910 s each on 16 vCPUs (AMD EPYC, Intel Xeon).", "HSE06 search for a lower electronic state in our DFT code, 5 runs (142 atoms): 45 to 63 s each on one H200.", "r²SCAN+rVV10 search for a lower electronic state in our DFT code, 7 runs (142 atoms): 390 to 1,500 s each on 16 vCPUs (AMD EPYC, Intel Xeon).", "screened hybrid single point in our DFT code (144 atoms): 53 s on one H200.", "screened hybrid single point with a search for a lower electronic state in our DFT code, 5 runs (142 atoms): 76 to 172 s each on one H200.", "rev-vdW-DF2 single point in our DFT code (144 atoms): 48 s on 16 vCPUs (AMD EPYC).", "rev-vdW-DF2 relaxation with a search for a lower electronic state in our DFT code, 5 runs (142 atoms): 149 to 467 s each on 16 vCPUs (AMD EPYC).", "r²SCAN+rVV10 spin–orbit single point in our DFT code (144 atoms): 18 s on one H200.", "r²SCAN+rVV10 spin–orbit single point with a search for a lower electronic state in our DFT code, 5 runs (142 atoms): 18 to 50 s each on one H200.", "HSE06 search for a lower electronic state in our DFT code, in which at least one calculation stopped for want of memory, 3 runs (142 atoms): 1,090 to 1,223 s each on 16 vCPUs (AMD EPYC, Intel Xeon).", "HSE06 search for a lower electronic state in our DFT code, 3 runs (142 atoms): 1,122 to 1,681 s each on 60 vCPUs (Intel Xeon).", "r²SCAN+rVV10 search for a lower electronic state in our DFT code, in which at least one calculation stopped for want of memory (142 atoms): 166 s on 16 vCPUs (AMD EPYC).", "r²SCAN+rVV10 search for a lower electronic state in our DFT code (142 atoms): 288 s on 60 vCPUs (Intel Xeon)."]}